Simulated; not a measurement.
{"formula": "SnBi2Te", "space_group": "P4/nmm", "property": "electric field gradients and quadrupole couplings", "method": {"name": "r²SCAN+rVV10", "program": "dft", "known_error": "In our tests on 74 crystals, 83 quadrupole couplings of various elements lay typically 10% from the measured ones, and within 25% four times in five, though small ones can be far off."}, "notes": ["The gradients are for atoms at rest. Vzz is the tensor's principal value of largest size. A coupling is the size of eQVzz/h, for the isotope's tabulated quadrupole moment Q (Stone, IAEA, INDC(NDS)-0833, 2021, and for Bi arXiv:2503.19488). A site's number counts its element's sites in the structure's order. The gradients are calculated with harder PAW data than usual, which can change the gradients at elements other than Bi by about a tenth.", "Spin–orbit coupling is left out, which can move the gradients at and beside Sn, Bi and Te. In our tests it moved some heavy elements' by next to nothing, and Bi's in Bi₂Se₃ by over half."], "caution": "Some of these results are doubtful; see the notes after them.", "values": {"sites": {"Sn": {"Vzz_1e21_V_per_m2": -6.63, "asymmetry": 0.01}, "Bi1": {"Vzz_1e21_V_per_m2": -11.0, "asymmetry": 0.02, "Vzz_axis": "along c (along its bonds to Bi and Sn)", "isotope": "209Bi", "quadrupole_coupling_size_MHz": 112, "highest_NQR_line_MHz": 18.7}, "Bi2": {"Vzz_1e21_V_per_m2": 14.0, "asymmetry": 0.08, "Vzz_axis": "along c (towards a neighbouring Bi)", "isotope": "209Bi", "quadrupole_coupling_size_MHz": 143, "highest_NQR_line_MHz": 23.8}, "Te": {"Vzz_1e21_V_per_m2": 2.23, "asymmetry": 0.04}}}, "structure": {"origin_choice": 2, "cell": {"a": 4.52, "c": 12.996}, "sites": [["Sn", "2c", 0.25, 0.25, 0.1108], ["Bi", "2c", 0.25, 0.25, 0.3669], ["Bi", "2c", 0.25, 0.25, 0.6044], ["Te", "2c", 0.25, 0.25, 0.8797]], "relaxed_in": "r²SCAN+rVV10", "starting_structure": "a calculated one from the Alexandria database"}, "ground_state": {"method": "r²SCAN+rVV10", "program": "dft", "energy_above_hull_meV_per_atom": 44, "magnetic_order": "none"}, "notes_on_the_results": {"notes": ["At Bi1, a coarser mesh of k-points changes the gradient by 5%.", "By Löwdin's projections, Bi1's p orbital along the axis of Vzz holds 1.09 electrons, and the two across it 1.05 each on average; Bi2's p orbital along the axis of Vzz holds 0.95 electrons, and the two across it 1.02 each on average. These counts move charge from anions to cations, so they compare only between sites with like neighbours, and to about 0.03 electron. In our tests an imbalance of under 0.2 electron followed the gradient poorly.", "At Sn and Te, a coarser mesh of k-points may change the gradient by up to a quarter, or by 0.04 × 10²¹ V/m² where it is small.", "The remaining notes are on the crystal's structure and ground state.", "The crystal's relaxation began in space group P2_1/m with 8 atoms in the primitive cell, and ended within 0.03 Å of the higher symmetry of space group P4/nmm.", "The ground state's bands, in r²SCAN+rVV10, touch or overlap only slightly, and that functional can close a real gap.", "Spin–orbit coupling takes the ground state's density of states at the Fermi level from 0.14 to 0.20 per eV per atom."]}, "run_times": {"this_property": ["r²SCAN+rVV10 single point with electric field gradients, 2 runs (8 atoms, 800 eV cutoff): 68 s (672 k-points) and 1.9 min (1,540 k-points) on 16 vCPUs (AMD EPYC).", "r²SCAN+rVV10 single point (8 atoms, 324 k-points): 16 s on 16 vCPUs (AMD EPYC).", "Together these used 52 vCPU-minutes."]}}